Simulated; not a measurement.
{"formula": "Cs2RbRuO4", "space_group": "C2", "property": "Mössbauer parameters", "of": {"nucleus": "99Ru"}, "method": {"name": "r²SCAN", "program": "dft", "known_error": "In our tests its isomer shifts missed 11 measured ones by 0.06 mm/s on average, of a range of 1.9."}, "notes": ["The parameters are for atoms at rest. Velocities are for the γ ray of 89.4 keV. The coupling is eQVzz, for the excited level's tabulated quadrupole moment Q of +231 mb (Stone, IAEA, INDC(NDS)-0833, 2021).", "The hyperfine field rests on the calculated magnetic order, leaves out its orbital and dipolar parts, which can be as large, and isn't given as a value. In our tests on two oxides, with parallel spins, it was 0.9 and 2.9 times the measured one.", "The isomer shift is against Ru metal, from the density at the nucleus by a straight line that is fitted to the measured shifts of 11 sites. Four of those are complex ions, which we calculated in salts of our own choice. We haven't compared this nucleus's calculated couplings with measured ones.", "The gradients are those of the magnetic state, whose order, uneven filling of the orbitals or slight distortion can give a site a gradient or an asymmetry that the structure's symmetry forbids.", "The gradient at Ru depends on how its open d shell is filled, which spin–orbit coupling, left out here, can change. In our tests on four salts of Fe with nearly degenerate d orbitals, the splittings were mostly 1.6 to 3 times too large.", "The remaining notes are on the crystal's structure and ground state.", "r²SCAN can choose the wrong magnetic order, or give one to a crystal that really has none."], "caution": "The crystal's structure or ground state is in some doubt; see the notes after the results.", "structure": {"cell": {"a": 9.046, "b": 7.644, "c": 6.973, "beta": 130.34}, "sites": [["Cs", "2a", 0, 0, 0], ["Cs", "2b", 0, 0.7244, 0.5], ["Rb", "2a", 0, 0.5018, 0], ["Ru", "2b", 0, 0.2119, 0.5], ["O", "4c", 0.1454, 0.3101, 0.8132], ["O", "4c", 0.185, 0.096, 0.5179]], "relaxed_in": "r²SCAN", "starting_structure": "a calculated one from the Alexandria database"}, "values": {"sites": {"Ru": {"isomer_shift_mm_per_s": 0.26, "quadrupole_coupling_mm_per_s": 0.09, "Vzz_1e21_V_per_m2": 1.11, "asymmetry": 0.07, "Vzz_axis": "at 32° to its shortest bond (to O)", "contact_hyperfine_field_T": null}}}, "ground_state": {"method": "r²SCAN", "program": "dft", "energy_above_hull_meV_per_atom": 39, "magnetic_order": "antiferromagnetic"}, "notes_on_the_results": {"notes": ["At Ru the calculation gives a contact hyperfine field of size 20.8 T.", "By Löwdin's projections, Ru's d orbitals hold 6.15 electrons, and dxy + dx²−y² − (dxz + dyz)/2 − dz² is +0.15, with z along the axis of Vzz. These counts move charge from anions to cations, so they compare only between sites with like neighbours, and to about 0.03 electron. A positive imbalance makes Vzz more positive, but uneven p orbitals, which aren't counted, often outweigh it.", "The remaining notes are on the crystal's structure and ground state.", "The crystal's relaxation began in space group I-4 with 8 atoms in the primitive cell, and didn't keep that symmetry.", "Without a U, the gap in r²SCAN of a compound with moments on an open d shell can be several times too narrow.", "The ground state leaves out spin–orbit coupling, which is strong on Ru, and can change or remove the moments, and with them the order and any gap."]}, "run_times": {"this_property": ["r²SCAN single point with electric field gradients (16 atoms, 100 k-points, spin-polarised): 24 s on 16 vCPUs (Intel Xeon).", "r²SCAN single point (16 atoms, 100 k-points, spin-polarised): 35 s on 16 vCPUs (Intel Xeon).", "Together these used 16 vCPU-minutes."]}}